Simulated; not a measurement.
{"step": "Al(CH3CH(CH2)CH3)2(Me-amd)* → Al(CH3CH(CH2)CH3)2* + Me-amd*", "abbreviations": {"CH3CH(CH2)CH3": "isobutyl, C4H9", "Me-amd": "N,N'-dimethylacetamidinate, C4H9N2"}, "face": "Ni₂Al₃(10-11)", "about": "Part of a network of reactions for the thermal atomic layer deposition of Ni2Al3 on itself. The slab was cut from the crystal at rev-vdW-DF2's lattice (a = 4.023, c = 4.895 Å), and is 8.5 Å thick, with its lowest 56% of atoms held and Al outermost. In rev-vdW-DF2 it had the lowest surface energy of 27 endings of 9 low-index faces that aren't polar, each in its smallest cell, at chemical potentials midway between those of the film's equilibria with its two neighbouring solids. In rev-vdW-DF2's tests of this slab with Cl, CO and an adatom, a finer k-mesh than the energies' moved an energy of adsorption by up to 0.01 eV (0.9%), a wider cell (where the site was the same) by 0.01 eV (0.9%), and more held layers by 0.04 eV (2.9%), where the percentages are of those energies' mean size.", "method": "Plane-wave PAW DFT in our DFT code. rev-vdW-DF2 made the structures and vibrations, from starts that learned potentials proposed, and r²SCAN+rVV10, optB88-vdW and RPBE are single points on those structures. optB88-vdW is close kin to rev-vdW-DF2, so their agreement shows little, and RPBE has no dispersion, so it binds large fragments too weakly. A star marks what is adsorbed. Each fragment is alone in its cell on a clean face, where a film that grows is crowded and rough. Energies are electronic, with no zero-point energy unless they say so. The slab is Al96Ni48, with its lowest 80 atoms held, in a cell of 1.93 nm² by 27.5 Å, with a dipole correction. Its k-mesh is 2×2 shifted for structures and 3×3 for energies, which are extrapolated from a Gaussian smearing of 0.2 eV. Each energy had a search for lower electronic states. rev-vdW-DF2's also tested for a magnet, and the other methods have spin only where it found one. Wavenumbers are with the slab held still, so by the reduced mass the stretch of a bond to one of its atoms is too low, by up to about half where that atom is much the lighter. Reactants and products are each at their lowest found, and apart, from runs that aren't among those timed here. Free molecules and solids were relaxed in rev-vdW-DF2 too, in cells and meshes of their own, and each method has one cutoff for them and the slab. Atoms count as bonded within 1.22 times the sum of their covalent radii plus 0.1 Å, and hollows of different stacking aren't told apart.", "search": "The learned potential PET-MAD began 32 scans, and refined the lowest, which it also tried at 24 other places. Another learned potential climbed from 32 copies of the lowest tops. DFT tried 4 of the lowest paths, and a lower one may exist. Moves between sites and conformers are taken to be faster than the step. One calculator jumped between all these structures, which is the likely cause of any warning on its trajectory's energy.", "known_errors": ["Against 15 barriers of small molecules on Ru, Rh, Ir and NiAl, derived from measurements (three are those of functionals that match molecular beams, one of them RPBE), the mean absolute error was 0.41 eV (46% of the mean size) in rev-vdW-DF2, 0.50 (55%) in r²SCAN+rVV10, 0.35 (39%) in optB88-vdW and 0.16 (18%) in RPBE. On average rev-vdW-DF2 put the 7 from the gas 0.56 eV (77%) too low, the 5 splittings on the surface 0.29 eV (31%) too low and the 3 recombinations 0.28 eV (22%) too high. In rev-vdW-DF2, 29 differences between them of over 0.2 eV (0.87 on average) were 58% off, and 86% had the right sign. So rev-vdW-DF2 missed our pass mark (0.2 eV and 25%, with differences under 50% off and 85% right in sign). RPBE met it. Trends between faces are barely tested. No measured case had a halogen, a precursor or a large ligand, or was on Mo or a silicide.", "In all 26 whole reactions that were checked against tabulated enthalpies (of metal halides, carbonyls and RuO₄), all four methods put the way from the gaseous precursor to the film too far uphill, by a mean 1.6 to 1.9 eV a molecule (47% to 57% of the mean size). Their spread doesn't show this error, and how it's shared among the steps is unknown.", "A random 162 steps were searched again on PET-MAD alone, about three times as hard and from another seed. In rev-vdW-DF2 its top was over 0.1 eV lower (about 14% of a typical barrier) in 24, and that much higher in 11. Only 10 of the lower ones were converged saddles that lead to the products, and those were at most 0.5 eV lower.", "As a test of the program alone, VASP made r²SCAN+rVV10 single points on the same structures for 1099 steps of smaller fragments without spin. Its barriers differed from our DFT code's by a mean 0.004 eV (0.6% of their mean size), and by at most 0.03."], "outcome": "The top is a saddle that was converged on DFT's forces, with a negative curvature along its mode. DFT relaxations from its two sides gave the structures before and after it. Those could stop at 0.05 eV/Å, so either may be a shelf and no true minimum.", "top_above_the_reactants_eV": {"rev-vdW-DF2": 0.36, "r²SCAN+rVV10": 0.47, "optB88-vdW": 0.44, "RPBE": 0.19, "range": "0.28 eV, 77% of their mean size (0.11 eV without RPBE)"}, "top_above_the_free_molecule_eV": {"rev-vdW-DF2": -2.0, "r²SCAN+rVV10": -2.02, "optB88-vdW": -2.11, "RPBE": -0.11, "range": "2.00 eV, 128% of their mean size (0.11 eV without RPBE)", "signs": "agree"}, "reaction_energy_eV": {"rev-vdW-DF2": -0.33, "r²SCAN+rVV10": -0.42, "optB88-vdW": -0.19, "RPBE": -0.73, "range": "0.54 eV, 129% of their mean size (0.23 eV without RPBE)", "signs": "agree"}, "rates": {"about": "By transition-state theory, at kT/h over the highest in free energy of the top and the two sides, with no tunnelling, diffusion or count of equivalent paths. Where two fragments meet, a constant is per site, and is to be multiplied by both coverages. The adsorbate's atoms vibrate harmonically on a rigid slab, with imaginary modes and those under 50 cm⁻¹ raised to that, which understates the entropy of what is loosely bound.", "°C": [200, 300, 400], "forward": {"rev-vdW-DF2_zero_point_change_to_the_top_eV": -0.02, "rev-vdW-DF2_prefactor_over_the_top_at_300_°C_per_s": "1.7e+14", "log10_rate_constant_per_s": {"rev-vdW-DF2": [10.5, 11.2, 11.7], "r²SCAN+rVV10": [9.3, 10.2, 10.9], "optB88-vdW": [9.7, 10.5, 11.1], "RPBE": [12.3, 12.7, 13.0], "range": [3.0, 2.5, 2.1], "range_without_RPBE": [1.2, 1.0, 0.8]}}, "backward": {"rev-vdW-DF2_zero_point_change_to_the_top_eV": 0.01, "rev-vdW-DF2_prefactor_over_the_top_at_300_°C_per_s": "9.3e+11", "log10_rate_constant_per_s": {"rev-vdW-DF2": [4.5, 5.8, 6.7], "r²SCAN+rVV10": [2.4, 4.1, 5.2], "optB88-vdW": [5.2, 6.4, 7.2], "RPBE": [2.1, 3.8, 5.0], "range": [3.1, 2.6, 2.2], "range_without_RPBE": [2.8, 2.3, 2.0]}}, "from_the_gas": {"about": "Of an ideal gas that is trapped at every collision, and then either leaves or takes this step, on 15 sites a nm².", "collisions_per_site_and_s_at_10_Pa": [5400.0, 4900.0, 4500.0], "log10_chance_per_collision": {"rev-vdW-DF2": [0.0, 0.0, 0.0], "r²SCAN+rVV10": [0.0, 0.0, 0.0], "optB88-vdW": [0.0, 0.0, 0.0], "RPBE": [-6.9, -7.0, -7.0], "range": [6.9, 7.0, 7.0], "range_without_RPBE": [0.0, 0.0, 0.0]}}}, "in_rev-vdW-DF2": {"apart": {"Al(CH3CH(CH2)CH3)2(Me-amd)*": "N to 1 Al (×2); C to 1 Al", "Al(CH3CH(CH2)CH3)2*": "Al to 4 Al; C to 1 Al", "Me-amd*": "N to 1 Al (×2)"}, "along_the_path": {"before": {"eV_against_the_top_on_the_structures_mesh": -0.14, "parting_Al1–N32_Å": 2.29, "bonded": "Al to 2 Al; N to 1 Al (×2)"}, "top": {"eV_against_the_top_on_the_structures_mesh": 0.0, "parting_Al1–N32_Å": 2.75, "bonded": "Al to 3 Al; N to 1 Al (×2)"}, "after": {"eV_against_the_top_on_the_structures_mesh": -0.43, "parting_Al1–N32_Å": 4.09, "bonded": "Al to 1 Al; N to 1 Al (×2)"}}, "at_the_top": {"bonds_to_the_slab_Å": {"Al1–Al(s)": [2.67, 3.08, 3.15], "N32–Al(s)": [1.99], "N38–Al(s)": [1.97]}, "own_bonds_Å": {"Al1–C2": 2.02, "C2–C5": 1.54, "C5–C7": 1.53, "C5–C11": 1.53, "Al1–C15": 2.02, "C15–C18": 1.53, "C18–C20": 1.53, "C18–C24": 1.53, "C28–N32": 1.47, "N32–C33": 1.36, "C33–C34": 1.51, "C33–N38": 1.33, "N38–C39": 1.47}, "bader_charge_e": -1.13, "bader_charges_e": {"Al1": 1.43, "C2": -0.65, "C5": 0.08, "C7": 0.02, "C11": 0.02, "C15": -0.63, "C18": 0.08, "C20": 0.02, "C24": 0.01, "C28": 0.3, "N32": -1.38, "C33": 1.0, "C34": 0.01, "N38": -1.36, "C39": 0.31}, "work_function_eV": {"clean": 3.88, "with_it": 3.42}, "largest_move_of_a_slab_atom_Å": 0.4, "wavenumbers_cm-1": "48i 39 44 51 59 61 64 80 83 88 106 116 122 143 151 167 182 191 203 208 235 240 241 255 263 264 275 311 319 335 371 375 377 406 411 422 521 555 576 596 600 623 654 796 804 814 886 892 926 930 937 938 955 984 990 999 1019 1033 1039 1082 1086 1102 1122 1136 1140 1142 1147 1154 1182 1182 1283 1289 1293 1305 1333 1339 1343 1357 1361 1365 1371 1378 1382 1408 1416 1422 1423 1424 1431 1433 1437 1443 1444 1445 1446 1447 1454 1455 1502 2767 2842 2857 2873 2884 2901 2908 2910 2913 2916 2919 2932 2942 2947 2972 2976 2977 2977 2977 2978 2982 2985 2990 3001 3003 3006 3086", "structure_Å": "Al1 0.00 0.00 2.43; C2 -1.50 -1.08 3.24; H3 -1.63 -2.06 2.74; H4 -1.17 -1.32 4.28; C5 -2.87 -0.39 3.31; H6 -3.20 -0.18 2.27; C7 -3.94 -1.31 3.92; H8 -3.69 -1.55 4.97; H9 -4.93 -0.84 3.90; H10 -4.00 -2.26 3.37; C11 -2.82 0.95 4.04; H12 -2.14 1.66 3.53; H13 -2.45 0.82 5.07; H14 -3.81 1.42 4.09; C15 0.99 0.98 3.89; H16 0.27 1.04 4.73; H17 1.80 0.31 4.24; C18 1.58 2.37 3.62; H19 2.21 2.32 2.71; C20 2.47 2.86 4.78; H21 3.29 2.15 4.96; H22 2.91 3.84 4.56; H23 1.88 2.94 5.71; C24 0.47 3.40 3.35; H25 -0.17 3.08 2.51; H26 -0.19 3.50 4.23; H27 0.88 4.39 3.12; C28 0.98 -3.24 2.78; H29 1.61 -4.15 2.85; H30 0.62 -2.99 3.79; H31 0.11 -3.48 2.16; N32 1.72 -2.13 2.15; C33 2.84 -1.72 2.79; C34 3.05 -2.14 4.22; H35 3.22 -3.23 4.25; H36 3.91 -1.66 4.68; H37 2.16 -1.94 4.84; N38 3.75 -1.00 2.14; C39 4.78 -0.29 2.93; H40 4.34 0.21 3.81; H41 5.22 0.49 2.29; H42 5.60 -0.96 3.24; Al(s) 0.75 0.88 0.03; Al(s) -1.91 0.46 0.06; Al(s) 1.34 -1.79 0.22; Al(s) 4.11 -1.17 0.22"}}, "notes": ["Whatever has over nine atoms other than H is in a wider cell than the rest. Each energy is taken against its own cell's clean slab.", "No barrier was sought between the gas and its adsorbed state."], "run_times": ["a search for a fragment's poses with the learned potential PET-MAD (186 atoms): 1,607 s on 16 vCPUs (AMD EPYC).", "a search for a step's saddles with the learned potential PET-MAD (186 atoms): 2,112 s on 16 vCPUs (Intel Xeon).", "rev-vdW-DF2 search for a saddle and its ends in our DFT code, with the learned potential PET-MAD choosing the steps, 2 runs (186 atoms): 982 to 5,352 s each on 16 vCPUs (AMD EPYC, Intel Xeon).", "rev-vdW-DF2 relaxation of a slab in our DFT code (144 atoms): 128 s on 16 vCPUs (Intel Xeon).", "rev-vdW-DF2 single point on a slab in our DFT code, with a search for lower electronic states, 2 runs (144 atoms): 99 to 707 s each on 16 vCPUs (AMD EPYC, Intel Xeon).", "r²SCAN+rVV10 single point on a slab in our DFT code, with a search for lower electronic states, 2 runs (144 to 186 atoms): 347 to 380 s each on 16 vCPUs (AMD EPYC, Intel Xeon).", "optB88-vdW single point on a slab in our DFT code, with a search for lower electronic states, 2 runs (144 to 186 atoms): 102 to 125 s each on 16 vCPUs (AMD EPYC).", "RPBE single point on a slab in our DFT code, with a search for lower electronic states, 2 runs (144 to 186 atoms): 76 to 176 s each on 16 vCPUs (AMD EPYC, Intel Xeon).", "searches for saddles and their ends with a learned potential, and not DFT (186 atoms): 28 s on one shared H100.", "a run of our DFT code that needed more memory (186 atoms): 309 s on 16 vCPUs (AMD EPYC).", "rev-vdW-DF2 single point on a slab in our DFT code, with a search for lower electronic states (186 atoms): 603 s on 32 vCPUs (Intel Xeon).", "rev-vdW-DF2 force constants of an adsorbate by finite differences in our DFT code, 7 runs (186 atoms): 1,295 to 2,397 s each on 16 vCPUs (AMD EPYC, Intel Xeon)."]}